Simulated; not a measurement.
{"formula": "MgHfPt2", "space_group": "Fm-3m", "property": "electron–phonon coupling and superconductivity", "method": {"name": "An attempt at harmonic phonons and their coupling to the electrons by linear response in r²SCAN, without spin–orbit coupling", "program": "dft", "known_error": "In our tests, several metals that have been made had an imaginary phonon in PBEsol, and of the 48 that didn't, three had one in r²SCAN."}, "values": {"electron_phonon_coupling_lambda": null, "superconducting_temperature_K": null}, "structure": {"cell": {"a": 6.479}, "sites": [["Mg", "4a", 0, 0, 0], ["Hf", "4b", 0.5, 0.5, 0.5], ["Pt", "8c", 0.25, 0.25, 0.25]], "relaxed_in": "r²SCAN", "starting_structure": "a calculated one from the Alexandria database"}, "ground_state": {"method": "r²SCAN", "program": "dft", "energy_above_hull_meV_per_atom": 9, "magnetic_order": "none"}, "notes_on_the_results": {"notes": ["No value is given. In r²SCAN it has an imaginary harmonic phonon, of 2.8i meV at q = (0.5, 0.5, 0) in the reciprocal axes of the cell that is given. The crystal may distort, or be held by its atoms' own motion, or the functional may be wrong. A mode this small can also come from too few k-points. In that phonon, Pt has 64% of the atoms' mean square displacement, Hf 21% and Mg 14%. Of the mean square motion between Pt and its nearest neighbours (Mg and Hf), 3% is along the bonds and the rest across them. There were 2 runs, in which the phonons' mesh, the k-points and the Fermi surface's mesh stood for supercells of the following widths. At 14, 41 and 101 Å, some phonons came out imaginary between the calculated wavevectors. At 18, 37 and 110 Å, a calculated phonon was imaginary, at 2.8i meV. Spin–orbit coupling is left out, which may matter with Pt."]}, "run_times": {"this_property": ["r²SCAN single point (4 atoms, 5×5×5 k-mesh): 3 s on 4 vCPUs (Intel Xeon Platinum 8488C).", "r²SCAN relaxation, 2 runs (4 atoms, 4 steps): 10 s (8×8×8 k-mesh) and 11 s (15×15×15 k-mesh) on 4 vCPUs (Intel Xeon).", "r²SCAN DFPT electron–phonon coupling with its ground state, Boltzmann resistivity and Eliashberg equations, completed despite an imaginary phonon (4 atoms, 9×9×9 k-mesh, 3×3×3 q-mesh, 22×22×22 fine k- and q-mesh): 8.3 min on 16 vCPUs (Intel Xeon).", "r²SCAN DFPT electron–phonon coupling with its ground state, Boltzmann resistivity and Eliashberg equations, stopped early after an imaginary phonon (4 atoms, 8×8×8 k-mesh, 4×4×4 q-mesh): 92 s on 16 vCPUs (Intel Xeon).", "Together these used 2.6 vCPU-hours."]}}